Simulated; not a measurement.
{"formula": "CsU(PO4)2", "space_group": "C2/m", "property": "orbital make-up of the electronic states", "method": {"name": "r²SCAN+U (U = 1 eV on uranium), with Löwdin's projections of the states", "program": "dft", "known_error": "We haven't tested it with a U on an f shell, and without a U another choice of orbitals often changes a share by 10 to 60% of itself, and typically moves a centre by 0.1 eV, or by 0.3 for an early metal's d and 0.7 for a metal's p."}, "notes": ["The DFT code projects the states on free atoms' orbitals, made orthogonal by Löwdin's method, and our own script averages over energy, so counts and shares are approximate.", "A shell's centre is the mean energy of the middle 80% of its filled states, over all its element's atoms, and its marks are the means around their 10% and 90% points. Its count includes its share of the bonds, so a formally empty shell has one too.", "What a shell has below the lowest energy that is counted, as in the 2s bands of N, O and F, is left out, so its count can be short.", "Energies are from the valence-band top, and states are counted down to −12 eV, or −17 for Cs 5p. A shell may have gaps between its marks, so its centre is a mean and needn't be a level. Weight in a distant band can pull a mark far out, and the centre too.", "The U lowers the filled states of the shell that it acts on and raises the empty ones, so these figures depend on its size.", "In reality the 5f states of U are much changed by spin–orbit coupling and by correlation, which are left out, so their figures are only a rough guide.", "The shares of the highest filled and the lowest empty state are means over any states that are degenerate with them. Those within 0.3 eV can differ, since a flatter band nearby can outweigh that state.", "The rest of the states lies in shells that aren't named, such as most elements' outer s, or in no orbital, as between the atoms. Most metals' empty p shells aren't projected on, so their neighbours' counts and shares take in part of that weight.", "The empty d shell of Cs isn't projected on, so the other atoms' shares take in part of that weight.", "The d shell of U is wide enough to take in part of the neighbours' states, so its weight in the filled states can be too high.", "These states are calculated without spin–orbit coupling, which would split Cs 5p.", "The remaining notes are on the crystal's structure and ground state.", "The ground state's moments on uranium are the spins alone, without the orbital moments that spin–orbit coupling brings. The real moments on uranium, and their order, may be quite different, or they may vanish.", "In our tests on UO₂, CeO₂ and CeF₃, the gap in r²SCAN+U was about 1 to 3 eV too narrow (against the measured gaps in Chen and Kaltsoyannis, J. Phys. Chem. C 126, 11426, 2022; Lukens et al., Chemical Science, 2023; and Itoh et al., Journal of Luminescence, 2009).", "With spin–orbit coupling a gap in r²SCAN+U is usually too narrow, so it needn't be nearer the real one than the gap without.", "r²SCAN+U can choose the wrong magnetic order, or give one to a crystal that really has none."], "caution": "The crystal's structure or ground state is in some doubt; see the notes after the results.", "structure": {"cell": {"a": 9.048, "b": 5.509, "c": 8.952, "beta": 93.5}, "sites": [["Cs", "2a", 0, 0, 0], ["U", "2c", 0, 0, 0.5], ["P", "4i", 0.3596, 0, 0.703], ["O", "4i", 0.2245, 0, 0.5851], ["O", "4i", 0.319, 0, 0.8605], ["O", "8j", 0.0464, 0.2735, 0.337]], "relaxed_in": "r²SCAN+U (U = 1 eV on uranium)", "starting_structure": "a calculated one from the Open Quantum Materials Database"}, "values": {"filled_shells": {"Cs 5p": {"electrons_per_atom": 6.0, "centre_eV": -5.51, "lower_mark_eV": -5.7, "upper_mark_eV": -4.8}, "U 6d": {"electrons_per_atom": 1.6, "centre_eV": -4.42, "lower_mark_eV": -8.0, "upper_mark_eV": -2.0}, "U 5f": {"electrons_per_atom": 2.5, "centre_eV": -1.49, "lower_mark_eV": -5.0, "upper_mark_eV": 0.0}, "P 3p": {"electrons_per_atom": 1.0, "centre_eV": -4.85, "lower_mark_eV": -6.7, "upper_mark_eV": -1.8}, "O 2p": {"electrons_per_atom": 4.9, "centre_eV": -2.73, "lower_mark_eV": -6.1, "upper_mark_eV": -0.5}}, "shares_within_0.3_eV_of_the_valence_band_top_percent": {"U 5f": 60, "O 2p": 38, "the rest": 1}, "shares_within_0.3_eV_of_the_conduction_band_bottom_percent": {"U 5f": 88, "O 2p": 7, "P 3p": 1, "the rest": 3}, "shares_of_the_highest_filled_state_percent": {"U 5f": 94, "O 2p": 5, "the rest": 1}, "shares_of_the_lowest_empty_state_percent": {"U 5f": 86, "O 2p": 5, "P 3p": 1, "the rest": 8}, "other_spins_edge_below_the_valence_band_top_eV": 0.19, "other_spins_edge_above_the_conduction_band_bottom_eV": 0.21, "top_and_bottom_have_opposite_spins": false}, "ground_state": {"method": "r²SCAN+U", "program": "dft", "energy_above_hull_meV_per_atom": 0, "magnetic_order": "ferromagnetic", "kind_of_order_is_decided_in_this_method": false}, "notes_on_the_results": {"notes": ["The highest energy at which Cs 5p holds most of the states is −5.34 eV, with no empty range between that and the next filled states.", "The remaining notes are on the crystal's structure and ground state.", "The crystal's relaxation moved far from the starting structure.", "The magnetic order is undecided, since the lowest states are too close to rank with confidence.", "The gap depends on the order: in r²SCAN+U and on the same k-points, another state, with opposed spins and no net moment, has a gap that is 0.07 eV wider.", "The electrons with a U may settle in several states, and this is the lowest that a search found in this cell."]}, "run_times": {"this_property": ["r²SCAN+U single point with density of states (12 atoms, 108 k-points, 1,008-point k-mesh for the density of states, spin-polarised): 36 s on 16 vCPUs (AMD EPYC)."]}}